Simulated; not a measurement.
{"formula": "RbLi6TaO6", "space_group": "R-3m", "property": "band gap", "method": {"name": "HSE06, without phonons or spin–orbit coupling, but for the values that name the coupling", "program": "dft"}, "notes": ["The change that spin–orbit coupling makes to the gap is from HSE06 made self-consistent with it.", "Coordinates of k are in the reciprocal axes of the conventional cell."], "values": {"band_gap_eV": 6.12, "gap_type": "indirect", "valence_top_at": "Γ", "conduction_bottom_at": "zone-boundary point k = (0.5, 0.5, 0)", "least_direct_gap_eV": 6.37, "least_direct_gap_at": "Γ", "band_gap_with_spin_orbit_eV": 6.05, "least_direct_gap_with_spin_orbit_eV": 6.3}, "structure": {"cell": {"a": 8.238, "c": 7.244}, "sites": [["Rb", "3a", 0, 0, 0], ["Li", "18g", 0.3433, 0, 0.5], ["Ta", "3b", 0, 0, 0.5], ["O", "18h", 0.1183, 0.8817, 0.652]], "relaxed_in": "r²SCAN", "starting_structure": "a calculated one, made by putting other elements into a structure from the Materials Project or the Crystallography Open Database and relaxing it with the learned potential PET-OMat"}, "ground_state": {"method": "r²SCAN", "program": "dft", "energy_above_hull_meV_per_atom": 0, "band_gap_eV": 4.98, "band_gap_with_spin_orbit_eV": 4.9, "magnetic_order": "none"}, "notes_on_the_results": {"on_the_method": {"known_error": "In our tests on 35 oxides of early transition metals to which it gave over 4 eV, HSE06's gap was always wider than the measured one, mostly an edge of absorption, by 1.0 eV on average."}}, "run_times": {"this_property": ["HSE06 single point with band energies, 2 runs (14 atoms): 11 s (3×3×3 k-mesh, bands at 1 k-point) and 13 s (54 k-points, bands at 3 k-points) on 16 vCPUs (Intel Xeon).", "HSE06+SOC single point with band energies (14 atoms, 3×3×3 k-mesh, bands at 1 k-point): 29 s on 16 vCPUs (Intel Xeon).", "Together these used 14 vCPU-minutes."]}}